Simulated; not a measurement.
{"formula": "Na5US5", "space_group": "C2/m", "property": "magnetic ground state among collinear orders", "method": {"name": "r²SCAN", "program": "dft", "known_error": "On compounds of Ce, Yb and the actinides in our tests, it told rightly whether a magnet has a net moment or is an antiferromagnet in 29 of 41, and gave moments to 30 of 43 that have no magnetic order. Its competing phases and elements may have used any of our builds. Put on one zero, their energies agreed within 0.13 meV per atom in nine of ten, but about one magnetic run in fifty ended in another state."}, "notes": ["The moments are spins alone, and a site's is that within a sphere whose radius is about 0.4 of its atom's shortest bond.", "A label such as S2 counts that element's sites, in the structure's order.", "The values with spin–orbit coupling rest on a further run, with no atom moved and the spins started along c. All the others leave it out. A small change in an actinide's spin doesn't show that the coupling matters little.", "A partly filled 5f shell has several states in r²SCAN, and a calculation can end in one that is up to 0.1 eV per atom above the lowest, with another gap and another ranking of the magnetic orders.", "The moments on uranium are the spins alone, without the orbital moment, which opposes the spin and is usually as large or larger. The real moments on uranium, and their order, may be quite different, or they may vanish.", "r²SCAN puts the filled 5f levels of uranium too high and the empty ones too low, so the real gap may be much wider than r²SCAN's.", "With spin–orbit coupling a gap in r²SCAN is usually too narrow, so it needn't be nearer the real one than the gap without."], "caution": "Some of these results are doubtful; see the notes after them.", "values": {"magnetic_order": "antiferromagnetic", "kind_of_order_is_decided_in_this_method": true, "net_moment_μB_per_formula_unit": 0.0, "site_moments_μB": {"U": [1.21, -1.21], "S2": [0.05, -0.05], "S3": [0.05, -0.05]}, "with_spin_orbit": {"sizes_of_spin_moments_μB": {"U": 1.11}}, "without_it_on_the_same_k_points": {"sizes_of_spin_moments_μB": {"U": 1.21}}, "list_of_orders": [{"order": "the ground state's order (spins opposed in all of the U–U pairs at 5.47 Å, half at 7.11 Å and all at 7.87 Å)", "energy_meV_per_magnetic_atom": -6.5}, {"order": "spins opposed in all of the U–U pairs at 5.47 Å, half at 7.11 Å and none at 7.87 Å", "energy_meV_per_magnetic_atom": -5.7}, {"order": "spins opposed in none of the U–U pairs at 5.47 Å, none at 7.11 Å and all at 7.87 Å", "energy_meV_per_magnetic_atom": -1.1}, {"order": "spins opposed in none of the U–U pairs at 5.47 Å, all at 7.11 Å and all at 7.87 Å", "energy_meV_per_magnetic_atom": -0.7}, {"order": "parallel spins", "energy_meV_per_magnetic_atom": 0}]}, "structure": {"cell": {"a": 13.132, "b": 5.465, "c": 7.865, "beta": 108.4}, "sites": [["Na", "2a", 0, 0, 0], ["Na", "4i", 0.3061, 0, 0.1747], ["Na", "4i", 0.3177, 0, 0.6403], ["U", "2c", 0, 0, 0.5], ["S", "2d", 0, 0.5, 0.5], ["S", "4i", 0.142, 0, 0.3324], ["S", "4i", 0.1525, 0, 0.8107]], "relaxed_in": "r²SCAN", "starting_structure": "a calculated one from the Open Quantum Materials Database"}, "ground_state": {"method": "r²SCAN", "program": "dft", "energy_above_hull_meV_per_atom": 11}, "notes_on_the_results": {"notes": ["By their coarse meshes of k-points, the list's energies can be several meV off.", "Spins are opposed in all of the U–U pairs at 5.47 Å and in half at 7.11 Å. The spins form alternating (1 1 −1) layers, 4.4 Å apart. The pairs that S bridges at over 140° are U–S–U at 5.47 Å (180°), all opposed.", "This is the lowest state found from seven collinear starts. The list's distances and energies, per U, are from rougher runs with fewer k-points, on the structure relaxed from parallel spins. With the full k-points, and relaxed only where that promised a gain, this state lies 6.5 meV per U below parallel spins. Relaxing this order promised next to no gain, so its structure is the one to which the parallel start relaxed. The list leaves out further states, from −0.4 up."]}}